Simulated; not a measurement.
{"formula": "AgMgInF6", "space_group": "P4_2nm", "property": "point defect", "of": {"defect": "Ag vacancy"}, "method": {"name": "r²SCAN supercell at one k-point, searched from several starting structures in PBEsol, corrected for its size, and set against HSE06's band edges", "program": "VASP 6.6.1, with our DFT code for the band edges and the permittivity, and pydefect 0.10.1 for the correction"}, "notes": ["Charges from +1 to −1 were calculated, in a supercell of 72 atoms whose images lie 10.1 Å apart. There, at one mean-value k-point, away from Γ, VASP relaxed six defect structures with PBEsol, and then, with r²SCAN, the best at each charge that the defect held. A relaxation stops, often at its first step in the second functional, once it is predicted to gain under 4 meV more in the first or 8 meV in the second, and that gain is counted. One that runs out of steps may have up to 50 meV left. The size correction (after Kumagai and Oba) uses a static permittivity of 5.4 to 6.4 by axis.", "The remaining notes are on the crystal's structure and ground state.", "r²SCAN puts Cu's and Ag's filled d levels too high, so such a compound's gap is typically 1 to 2 eV too narrow, and can close."], "caution": "Some of these results are doubtful; see the notes after them.", "values": {"stable_charges": null, "transition_levels": null, "formation_energy_with_fermi_level_at_valence_band_top_eV": null, "formation_energy_with_fermi_level_in_mid_gap_eV": null}, "structure": {"cell": {"a": 5.036, "c": 9.84}, "sites": [["Ag", "2a", 0, 0, 0], ["Mg", "2a", 0, 0, 0.3309], ["In", "2a", 0, 0, 0.6697], ["F", "4c", 0.1721, 0.1721, 0.4954], ["F", "4c", 0.2102, 0.2102, 0.1954], ["F", "4c", 0.2222, 0.2222, 0.8083]], "relaxed_in": "r²SCAN", "starting_structure": "a calculated one from the Alexandria database"}, "ground_state": {"method": "r²SCAN", "program": "our DFT code", "energy_above_hull_meV_per_atom": 39, "magnetic_order": "none"}, "notes_on_the_results": {"notes": ["The band edges are HSE06's, by our DFT code, 3.6 eV apart. Aligned by the mean electrostatic potential, HSE06's valence-band top lies 1.09 eV below r²SCAN's, and its conduction-band bottom 0.49 eV above r²SCAN's, whose gap is 2.03 eV with the supercell's settings. Unless it is said below, a deep level stays put while those edges move, so its depth changes by that edge's shift.", "The defect's levels aren't settled, since at a charge of +1 a run didn't finish or didn't settle.", "The study goes on without counting those runs of the defect, so none of the numbers below is settled. That leaves no calculated state at a charge of +1, though one there may be stable. It may lie far lower, so any formation energy below may be far too high, and any charge beyond those that were calculated is a guess. As the Fermi level rises through the gap, the defect's charge goes from 0 to −1. (0/−1) lies 1.87 eV above the valence-band top and 1.74 eV below the conduction-band bottom: its hole traps itself on a single Ag (one with 6 F neighbours). That comes from the closed shell's own orbital, counted from the band edge, which avoids the self-interaction that spreads such a carrier. This level moves with that edge, so HSE06's shift is no part of its depth.", "At a charge of −1, its 6 nearest F (at first 2.34 to 2.46 Å away) move by under 0.05 Å on average. At a charge of 0 the defect has the trapped hole. 81% of its orbital is on one Ag. The Ag's 6 bonds to F, of 2.32 to 2.49 Å, shorten by between 0.03 and 0.30 Å.", "Formation energy, not settled: −0.63 eV with the Fermi level in mid-gap (−0.63 eV at the valence-band top and −2.37 eV at the conduction-band bottom), under the conditions of growth that favour the defect most, with a chemical potential, counted from the element at 0 K, of −0.87 eV for Ag, in equilibrium with solid InF₃ from the Materials Project, solid Ag₂InF₅ from Alexandria and solid AgF₂ from the Materials Project. Under the conditions that favour it least, it costs 0.75 eV more. Where the energy is below zero, the defect would form until it had moved the Fermi level. These energies put the crystal 39 meV per atom above its competing phases of other formulas, so it is taken as level with them, which narrows the chemical potentials' range or fixes them.", "At a charge of 0 the defect can capture an electron from the conduction-band bottom, which frees 1.74 eV. Its luminescence isn't settled, since its levels aren't, so these numbers are only for information. The atoms then move, by 3.0 amu^½ Å in mass-weighted distance, and give 1.44 eV to phonons, so the emission peaks at 0.30 eV. Of that relaxation, 0.50 eV is the correction for the cell's size, mostly for the ions' polarisation beyond it. The motion and its forces are only those within the cell. By the forces that set off that motion, the phonons' mean energy is 48 meV, and so the Huang–Rhys factor is 30. That makes the band 0.62 eV wide at half its height in the cold, and 0.73 eV at 300 K. The two states' parabolas cross 0.02 eV up, which is the classical barrier to capture without light. Any error in HSE06's gap passes into these energies.", "At a charge of +1 at least one starting structure didn't settle, or rearranged the whole cell, and is left out."], "on_the_method": {"known_error": "This sort of defect wasn't checked systematically, but donors' levels deeper than 0.1 eV were 0.4 eV from measured ones on average, and anion vacancies' 0.6 eV; formation energies were 0.5 eV off for Schottky and Frenkel pairs, nearly all in halides, and a like calculation of neutral oxygen vacancies was 0.8 eV off."}}, "run_times": {"this_property": ["Our DFT code, r²SCAN single point (18 atoms, 75 k-points): 11 s on 4 vCPUs (AMD EPYC).", "Our DFT code, HSE06 single point with band energies (18 atoms, 75 k-points, bands at 1 k-point): 77 s on 16 vCPUs (AMD EPYC).", "Our DFT code, r²SCAN single point with band energies (18 atoms, 64 k-points, bands at 4 k-points): 13 s on 4 vCPUs (AMD EPYC).", "Our DFT code, r²SCAN DFPT Γ-point phonons, permittivity and Born charges with their ground state (18 atoms, 64 k-points, further k-points of its own for the field's response): 54 s on 16 vCPUs (AMD EPYC).", "pydefect, finite-size charge corrections, 11 runs: 2 s each on 4 vCPUs (AMD EPYC), summing to 22 s.", "Its runs, timed or not, include those on the perfect crystal, and any on an element, but not those behind its hull of competing phases."]}}